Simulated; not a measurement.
{"material": "amorphous SiO₂/largely crystalline HfO₂ with an oxide layer of 75% In and 25% Mg", "family": "dipole layers between amorphous silica and largely crystalline hafnia", "design": {"dopant": "Mg", "codopant": "In", "share": 75}, "added_cations_1e14_per_cm2": {"In": 5.44, "Mg": 1.81}, "method": "Learned potentials made this structure. NEP89 quenched the two films, and PET-MAD relaxed them, and then, with every mass set to 25 u, melted the middle of the stack at 5000 K, held it at 3200 K for 4.5 ps, cooled it to 1400 K in 9 ps and then to 100 K, and relaxed it. r²SCAN at 500 eV (PAW, Γ point, dipole correction) then relaxed it for up to 12 steps, towards 0.12 eV/Å. Atoms tagged 0 stayed where the potentials put them, and those tagged 2 moved as one body. The undoped stacks' and crystalline oxides' values were calculated beforehand in the DFT code, with the same PAW files. A threshold shift is the vacuum step of a blank, which is the same stack with a layer of HfO₂, less this stack's.", "check_against_measurements": "This method missed its check: for six elements, differences between mean shifts were 0.32 V off, where 0.25 was allowed and predicting no change gives 0.44. That supports a large change's direction, and not its size. The other quantities are unchecked. No measured shift was compared for In.", "limits": "There is no silicon channel, gate metal or fixed charge, and the layer was put at the interface by hand. The potentials have no explicit long-range electrostatics. PET-MAD's energies favour large dipoles more than r²SCAN's do, so it probably exaggerates differences between layers. The slab's free faces can set its gap. The melt's height is fixed by an assumed volume for each oxide, which the added thickness mostly repeats.", "note": "This is one small glass. Its step scatters from glass to glass by 0.6 to 1.2 V, depending on the layer, so only the mean of many is a prediction. A state's shares are as the DFT code divides it among the atoms, and another division would give other shares.", "zero_of_the_shifts": "The blank only adds HfO₂ to HfO₂, which should shift nothing, yet its vacuum step lies 0.26 ± 0.05 V from that of the stack with no layer, for an unknown cause. So the zero of these shifts is unsure by about that much, and those from the blank were mostly more negative than the measured ones.", "threshold_shift_of_all_cells_V": {"mean": -0.276, "standard_error": 0.065, "cells": 128, "mean_from_the_stack_with_no_layer": -0.012}, "r2SCAN": {"vacuum_step_hafnia_less_silica_eV": -0.906, "slab_gap_eV": 3.521, "highest_filled_state_shares": {"O": 0.94, "Si": 0.0, "Hf": 0.04, "Mg": 0.0, "In": 0.02}, "lowest_empty_state_shares": {"O": 0.57, "Si": 0.09, "Hf": 0.03, "Mg": 0.02, "In": 0.3}, "threshold_shift_V": 0.139, "largest_force_left_eV_per_angstrom": 1.203, "dopants": {"In": {"effective_coordination_number": 4.75, "oxygen_bond_angstrom": 2.102, "share_of_its_oxygens_on_Si": 0.37, "share_of_its_oxygens_on_Hf": 0.63}, "Mg": {"effective_coordination_number": 3.91, "oxygen_bond_angstrom": 1.974, "share_of_its_oxygens_on_Si": 0.75, "share_of_its_oxygens_on_Hf": 0.5}}, "Si_O_Si_bridges": 39, "oxygens_on_one_Si": 18, "O_O_bonds": 0}, "structure_from_the_learned_potentials": {"cell_angstrom": [10.5, 10.5, 29.0], "elements": "O Si Si O O Si Si O O Si O O O O O O Si Si O O O O O Si O O O O O Si O O Si Si Si O O O O O Si O Si O O Si O Si O O O O O O Si Si Si O Si O Si O O O O O Si Si Si O O O O O Hf O O O O O Hf O Hf O Hf O O O O Hf O O O O O Hf O Hf Hf O Hf O O Hf Hf O O O O Hf O O Hf O O Hf Hf O Hf Hf O Hf Hf O O O Hf O O O O Hf O Hf O O Hf Hf O O O O O O Mg In O O O In O O O O O In O In In In O Mg O", "tags": "1000100101101101111100110000111110100111001011001001100111001011001001112222122121212212112222211222212112121122122112121111112121122112221111111111111111111111111", "positions_angstrom": [[0.294, 6.443, 15.0], [0.858, 0.258, 6.636], [0.683, 7.931, 6.288], [0.767, 7.976, 7.918], [5.929, 5.821, 13.986], [5.648, 7.048, 6.543], [1.409, 3.101, 6.701], [0.606, 5.412, 12.71], [6.904, 7.275, 5.491], [9.342, 6.324, 15.639], [0.266, 8.906, 12.312], [8.52, 2.298, 8.164], [9.053, 7.615, 16.52], [6.083, 2.603, 15.425], [2.857, 6.079, 8.008], [3.873, 1.728, 9.512], [1.227, 5.373, 14.231], [6.562, 2.458, 13.918], [8.224, 6.348, 14.422], [2.017, 8.88, 10.198], [10.346, 3.455, 6.443], [1.143, 9.414, 5.754], [6.427, 5.285, 17.462], [9.518, 9.003, 11.3], [4.306, 6.373, 5.887], [8.108, 4.556, 6.942], [7.948, 8.412, 7.575], [8.141, 2.042, 5.691], [7.3, 1.731, 10.476], [8.047, 2.856, 9.623], [7.782, 5.364, 11.944], [1.718, 5.942, 10.358], [5.318, 8.165, 10.418], [8.178, 8.204, 5.954], [8.026, 10.076, 13.533], [1.36, 10.481, 8.159], [1.685, 6.778, 5.76], [1.852, 2.733, 10.882], [6.191, 9.235, 9.527], [2.404, 10.495, 12.439], [8.206, 0.493, 6.244], [6.148, 6.028, 7.691], [7.345, 5.262, 13.498], [6.993, 0.261, 7.339], [2.69, 6.083, 14.298], [2.883, 9.254, 11.566], [1.627, 2.932, 8.288], [8.802, 3.104, 6.767], [10.007, 9.47, 9.825], [5.395, 8.51, 7.272], [6.852, 3.969, 9.193], [9.271, 3.592, 10.341], [4.268, 6.987, 9.974], [9.749, 0.4, 6.758], [2.838, 5.842, 6.414], [2.731, 2.875, 9.546], [7.875, 6.542, 10.854], [6.526, 7.384, 11.149], [6.639, 9.308, 8.007], [1.596, 1.596, 6.068], [3.011, 7.663, 14.181], [2.412, 4.269, 6.128], [4.47, 9.283, 11.245], [5.459, 2.481, 12.767], [9.667, 7.594, 5.765], [8.064, 9.692, 5.249], [3.136, 5.849, 9.559], [0.899, 9.18, 9.009], [7.376, 5.182, 8.259], [8.164, 6.13, 9.32], [7.697, 3.709, 13.838], [3.62, 4.291, 9.678], [4.513, 6.531, 21.939], [4.183, 8.28, 23.75], [3.034, 10.031, 23.324], [6.992, 4.781, 23.704], [8.623, 3.4, 18.709], [9.436, 8.284, 23.747], [7.034, 10.034, 21.745], [0.15, 10.074, 18.126], [0.37, 1.281, 22.218], [0.528, 8.309, 20.078], [5.627, 4.78, 22.226], [8.116, 8.71, 18.922], [3.037, 3.03, 23.322], [1.739, 4.786, 23.7], [0.815, 1.26, 14.886], [7.04, 6.525, 21.743], [5.793, 2.78, 18.113], [6.808, 10.043, 19.62], [4.51, 3.031, 21.931], [4.509, 10.034, 21.94], [9.761, 6.534, 21.934], [1.738, 1.281, 23.69], [9.435, 4.786, 23.751], [1.843, 10.034, 19.525], [3.055, 1.303, 19.52], [8.29, 6.531, 23.327], [5.625, 1.283, 22.229], [9.433, 1.277, 23.746], [8.288, 3.032, 23.332], [9.476, 10.118, 14.247], [1.785, 3.035, 21.738], [2.002, 3.047, 19.605], [4.643, 4.627, 18.399], [7.04, 3.032, 21.746], [3.245, 3.287, 17.802], [9.761, 3.035, 21.942], [0.561, 1.379, 20.06], [9.765, 1.431, 18.326], [9.755, 10.031, 21.929], [6.994, 8.281, 23.696], [6.285, 7.489, 15.17], [1.785, 10.028, 21.737], [1.789, 6.531, 21.738], [7.014, 2.836, 19.727], [6.964, 6.767, 18.902], [4.179, 1.286, 23.75], [1.045, 10.092, 13.899], [3.037, 6.53, 23.325], [3.25, 4.696, 19.934], [4.244, 1.229, 17.79], [2.193, 6.513, 19.638], [1.201, 3.936, 14.839], [0.703, 4.714, 20.072], [8.798, 1.845, 16.616], [0.376, 4.785, 22.223], [3.809, 6.437, 18.16], [1.742, 8.283, 23.694], [1.954, 8.678, 14.866], [3.021, 8.341, 19.813], [8.288, 10.03, 23.326], [6.991, 1.285, 23.705], [9.923, 8.095, 18.345], [5.819, 8.199, 19.973], [4.181, 4.777, 23.745], [0.374, 8.285, 22.219], [5.623, 8.282, 22.226], [6.165, 7.74, 17.15], [6.042, 4.788, 19.971], [8.846, 6.348, 19.029], [5.773, 1.28, 20.205], [3.575, 1.34, 15.999], [2.984, 9.964, 17.835], [1.009, 7.097, 11.759], [0.518, 4.193, 11.051], [2.752, 7.876, 12.514], [9.223, 7.391, 11.198], [8.27, 9.796, 11.932], [10.103, 4.831, 18.291], [7.02, 9.036, 14.189], [4.453, 8.008, 14.756], [0.879, 6.579, 18.079], [9.147, 4.884, 16.373], [7.616, 1.165, 13.755], [5.352, 2.011, 10.819], [8.201, 1.042, 19.495], [4.38, 8.474, 18.115], [7.429, 3.521, 16.701], [2.003, 2.566, 16.041], [5.649, 10.284, 18.01], [9.401, 1.511, 14.885], [0.721, 2.894, 17.879]]}, "structure_after_r2SCAN": {"cell_angstrom": [10.5, 10.5, 29.0], "elements": "O Si Si O O Si Si O O Si O O O O O O Si Si O O O O O Si O O O O O Si O O Si Si Si O O O O O Si O Si O O Si O Si O O O O O O Si Si Si O Si O Si O O O O O Si Si Si O O O O O Hf O O O O O Hf O Hf O Hf O O O O Hf O O O O O Hf O Hf Hf O Hf O O Hf Hf O O O O Hf O O Hf O O Hf Hf O Hf Hf O Hf Hf O O O Hf O O O O Hf O Hf O O Hf Hf O O O O O O Mg In O O O In O O O O O In O In In In O Mg O", "tags": "1000100101101101111100110000111110100111001011001001100111001011001001112222122121212212112222211222212112121122122112121111112121122112221111111111111111111111111", "positions_angstrom": [[0.187, 5.722, 15.374], [0.858, 0.258, 6.636], [0.683, 7.931, 6.288], [0.767, 7.976, 7.918], [6.095, 5.475, 14.264], [5.648, 7.048, 6.543], [1.409, 3.101, 6.701], [0.692, 5.103, 12.851], [6.904, 7.275, 5.491], [9.081, 5.444, 15.451], [0.322, 8.669, 12.347], [8.52, 2.298, 8.164], [8.298, 6.667, 16.241], [5.648, 2.157, 15.147], [2.857, 6.079, 8.008], [3.866, 1.629, 9.375], [1.309, 5.086, 14.379], [6.197, 1.853, 13.679], [8.67, 5.309, 13.862], [2.054, 8.914, 10.155], [10.346, 3.455, 6.443], [1.143, 9.414, 5.754], [5.845, 4.461, 17.585], [9.556, 8.718, 11.343], [4.306, 6.373, 5.887], [8.108, 4.556, 6.942], [7.948, 8.412, 7.575], [8.141, 2.042, 5.691], [7.229, 1.626, 10.376], [7.972, 2.814, 9.632], [7.27, 5.19, 11.72], [1.74, 5.889, 10.442], [5.254, 8.173, 10.382], [8.178, 8.204, 5.954], [7.984, 9.619, 13.56], [1.36, 10.481, 8.159], [1.685, 6.778, 5.76], [1.899, 2.643, 10.852], [6.064, 9.373, 9.504], [2.272, 10.465, 12.431], [8.206, 0.493, 6.244], [6.148, 6.028, 7.691], [7.226, 4.761, 13.293], [6.993, 0.261, 7.339], [2.539, 6.148, 14.284], [2.806, 9.251, 11.564], [1.627, 2.932, 8.288], [8.802, 3.104, 6.767], [10.009, 9.274, 9.879], [5.395, 8.51, 7.272], [6.852, 3.969, 9.193], [9.193, 3.499, 10.442], [4.224, 6.99, 9.974], [9.749, 0.4, 6.758], [2.838, 5.842, 6.414], [2.785, 2.808, 9.519], [7.764, 6.435, 10.848], [6.534, 7.48, 11.036], [6.639, 9.308, 8.007], [1.596, 1.596, 6.068], [2.997, 7.678, 14.211], [2.412, 4.269, 6.128], [4.419, 9.36, 11.188], [5.156, 1.415, 12.569], [9.667, 7.594, 5.765], [8.064, 9.692, 5.249], [3.113, 5.798, 9.56], [0.899, 9.18, 9.009], [7.376, 5.182, 8.259], [8.151, 6.143, 9.305], [7.172, 3.14, 13.298], [3.612, 4.256, 9.624], [3.809, 5.683, 21.907], [3.479, 7.433, 23.718], [2.331, 9.183, 23.292], [6.288, 3.933, 23.672], [7.97, 2.59, 18.685], [8.732, 7.436, 23.715], [6.331, 9.187, 21.712], [-0.5, 9.244, 18.052], [-0.333, 0.433, 22.186], [-0.202, 7.499, 20.014], [4.924, 3.932, 22.194], [7.492, 7.867, 18.909], [2.334, 2.183, 23.29], [1.036, 3.939, 23.668], [0.355, 1.356, 14.552], [6.337, 5.677, 21.71], [5.171, 1.935, 18.026], [6.155, 9.219, 19.582], [3.807, 2.183, 21.899], [3.805, 9.186, 21.908], [9.058, 5.687, 21.902], [1.034, 0.433, 23.658], [8.731, 3.939, 23.719], [1.168, 9.185, 19.495], [2.372, 0.442, 19.497], [7.587, 5.684, 23.295], [4.922, 0.436, 22.197], [8.729, 0.429, 23.714], [7.585, 2.184, 23.3], [9.417, 9.769, 14.303], [1.081, 2.187, 21.706], [1.348, 2.211, 19.613], [4.021, 3.808, 18.411], [6.337, 2.184, 21.714], [2.656, 2.424, 17.867], [9.057, 2.187, 21.91], [-0.123, 0.548, 20.019], [9.136, 0.603, 18.292], [9.051, 9.184, 21.897], [6.29, 7.433, 23.664], [6.206, 7.109, 15.364], [1.081, 9.18, 21.705], [1.086, 5.683, 21.706], [6.352, 1.978, 19.682], [6.342, 5.924, 18.994], [3.476, 0.438, 23.718], [0.948, 10.066, 13.893], [2.333, 5.682, 23.293], [2.59, 3.863, 19.932], [3.537, 0.354, 17.751], [1.527, 5.657, 19.625], [1.928, 3.744, 14.923], [0.034, 3.876, 20.038], [8.186, 1.081, 16.58], [-0.328, 3.938, 22.191], [3.16, 5.593, 18.158], [1.038, 7.435, 23.662], [1.875, 8.638, 14.832], [2.33, 7.495, 19.806], [7.585, 9.183, 23.294], [6.288, 0.438, 23.673], [9.273, 7.267, 18.274], [5.139, 7.4, 19.972], [3.478, 3.929, 23.713], [-0.329, 7.437, 22.187], [4.92, 7.435, 22.194], [5.618, 6.929, 17.274], [5.352, 3.906, 20.003], [8.234, 5.523, 18.937], [5.101, 0.438, 20.156], [2.772, 0.511, 15.972], [2.354, 9.093, 17.833], [1.155, 6.836, 12.04], [0.508, 4.035, 11.066], [2.863, 7.881, 12.519], [9.159, 7.126, 11.339], [8.308, 9.537, 11.949], [9.468, 3.99, 18.235], [7.101, 8.446, 14.168], [4.448, 7.861, 14.827], [0.226, 5.766, 18.066], [8.721, 4.021, 16.21], [7.371, 0.64, 13.799], [5.324, 1.082, 10.59], [7.541, 0.212, 19.417], [3.764, 7.61, 18.126], [6.813, 2.782, 16.677], [1.547, 2.146, 16.056], [5.016, 9.462, 17.953], [9.001, 1.192, 14.874], [0.113, 2.1, 17.838]]}, "run_times": ["melt and quench of 2 cells with the learned potential PET-MAD, 64 runs (163 atoms): 2,043 to 5,865 s each on 4 vCPUs (AMD EPYC, Intel Xeon).", "r²SCAN relaxation, 128 runs (163 atoms): 87 to 713 s each on 16 vCPUs (AMD EPYC, Intel Xeon).", "HSE06 single point, 4 runs (163 atoms): 634 to 851 s each on 16 vCPUs (AMD EPYC, Intel Xeon)."]}